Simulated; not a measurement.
{"step": "CH3C(CH)(CH3)NH2* → CH3C(C)(CH3)NH2* + H*", "face": "Rh(111)", "about": "Part of a network of reactions for the thermal atomic layer deposition of Rh on itself. The slab was cut from the crystal at rev-vdW-DF2's lattice (a = 3.811 Å), and is 6.6 Å thick, with its lowest 50% of atoms held. In rev-vdW-DF2's tests of this slab with Cl, CO and an adatom, a finer k-mesh than the energies' moved an energy of adsorption by up to 0.01 eV (0.6%), a wider cell (where the site was the same) by 0.04 eV (2.1%), and more held layers by 0.06 eV (3.0%), where the percentages are of those energies' mean size. The clean slab has no moment in rev-vdW-DF2, but r²SCAN+rVV10 has a magnetic state that is 3 meV an atom lower, which isn't used.", "method": "Plane-wave PAW DFT in our DFT code. rev-vdW-DF2 made the structures and vibrations, from starts that learned potentials proposed, and r²SCAN+rVV10, optB88-vdW and RPBE are single points on those structures. optB88-vdW is close kin to rev-vdW-DF2, so their agreement shows little, and RPBE has no dispersion, so it binds large fragments too weakly. A star marks what is adsorbed. Each fragment is alone in its cell on a clean face, where a film that grows is crowded and rough. Energies are electronic, with no zero-point energy unless they say so. The slab is Rh64, with its lowest 32 atoms held, in a cell of 1.01 nm² by 25 Å, with a dipole correction. Its k-mesh is 2×2 shifted for structures and 3×3 shifted for energies, which are extrapolated from a Gaussian smearing of 0.2 eV. Each energy had a search for lower electronic states. rev-vdW-DF2's also tested for a magnet, and the other methods have spin only where it found one. Wavenumbers are with the slab held still, so by the reduced mass the stretch of a bond to one of its atoms is too low, by up to about half where that atom is much the lighter. Reactants and products are each at their lowest found, and apart, from runs that aren't among those timed here. Atoms count as bonded within 1.22 times the sum of their covalent radii plus 0.1 Å, and hollows of different stacking aren't told apart.", "search": "The learned potential PET-MAD began 18 scans and 40 guesses with the bonds half made, and refined the lowest, which it also tried at 24 other places. Another learned potential climbed from 32 copies of the lowest tops. DFT tried 3 of the lowest paths, and a lower one may exist. Moves between sites and conformers are taken to be faster than the step. One calculator jumped between all these structures, which is the likely cause of any warning on its trajectory's energy.", "known_errors": ["Against 15 barriers of small molecules on Ru, Rh, Ir and NiAl, derived from measurements (three are those of functionals that match molecular beams, one of them RPBE), the mean absolute error was 0.41 eV (46% of the mean size) in rev-vdW-DF2, 0.50 (55%) in r²SCAN+rVV10, 0.35 (39%) in optB88-vdW and 0.16 (18%) in RPBE. On average rev-vdW-DF2 put the 7 from the gas 0.56 eV (77%) too low, the 5 splittings on the surface 0.29 eV (31%) too low and the 3 recombinations 0.28 eV (22%) too high. In rev-vdW-DF2, 29 differences between them of over 0.2 eV (0.87 on average) were 58% off, and 86% had the right sign. So rev-vdW-DF2 missed our pass mark (0.2 eV and 25%, with differences under 50% off and 85% right in sign). RPBE met it. Trends between faces are barely tested. No measured case had a halogen, a precursor or a large ligand, or was on Mo or a silicide.", "A random 162 steps were searched again on PET-MAD alone, about three times as hard and from another seed. In rev-vdW-DF2 its top was over 0.1 eV lower (about 14% of a typical barrier) in 24, and that much higher in 11. Only 10 of the lower ones were converged saddles that lead to the products, and those were at most 0.5 eV lower.", "As a test of the program alone, VASP made r²SCAN+rVV10 single points on the same structures for 1099 steps of smaller fragments without spin. Its barriers differed from our DFT code's by a mean 0.004 eV (0.6% of their mean size), and by at most 0.03."], "outcome": "The top is a saddle that was converged on DFT's forces, with a negative curvature along its mode. DFT relaxations from its two sides gave the structures before and after it. Those could stop at 0.05 eV/Å, so either may be a shelf and no true minimum.", "top_above_the_reactants_eV": {"rev-vdW-DF2": 0.32, "r²SCAN+rVV10": 0.29, "optB88-vdW": 0.39, "RPBE": 0.41, "range": "0.12 eV, 34% of their mean size (0.10 eV without RPBE)"}, "reaction_energy_eV": {"rev-vdW-DF2": -0.3, "r²SCAN+rVV10": -0.38, "optB88-vdW": -0.2, "RPBE": -0.22, "range": "0.18 eV, 65% of their mean size (0.18 eV without RPBE)", "signs": "agree"}, "rates": {"about": "By transition-state theory, at kT/h over the highest in free energy of the top and the two sides, with no tunnelling, diffusion or count of equivalent paths. Where two fragments meet, a constant is per site, and is to be multiplied by both coverages. The adsorbate's atoms vibrate harmonically on a rigid slab, with imaginary modes and those under 50 cm⁻¹ raised to that, which understates the entropy of what is loosely bound.", "°C": [200, 300, 400], "forward": {"rev-vdW-DF2_zero_point_change_to_the_top_eV": -0.14, "rev-vdW-DF2_prefactor_over_the_top_at_300_°C_per_s": "5.8e+12", "log10_rate_constant_per_s": {"rev-vdW-DF2": [10.7, 11.1, 11.5], "r²SCAN+rVV10": [11.0, 11.4, 11.7], "optB88-vdW": [9.9, 10.5, 10.9], "RPBE": [9.8, 10.4, 10.8], "range": [1.2, 1.0, 0.9], "range_without_RPBE": [1.1, 0.9, 0.8]}}, "backward": {"rev-vdW-DF2_zero_point_change_to_the_top_eV": -0.02, "rev-vdW-DF2_prefactor_over_the_top_at_300_°C_per_s": "9.4e+12", "log10_rate_constant_per_s": {"rev-vdW-DF2": [6.5, 7.7, 8.5], "r²SCAN+rVV10": [6.0, 7.2, 8.1], "optB88-vdW": [6.8, 7.9, 8.7], "RPBE": [6.4, 7.6, 8.4], "range": [0.8, 0.7, 0.6], "range_without_RPBE": [0.8, 0.7, 0.6]}}}, "in_rev-vdW-DF2": {"apart": {"CH3C(CH)(CH3)NH2*": "C to 2 Rh; N to 1 Rh", "CH3C(C)(CH3)NH2*": "C to 3 Rh; N to 1 Rh", "H*": "H to 3 Rh"}, "along_the_path": {"before": {"eV_against_the_top_on_the_structures_mesh": -0.27, "parting_C1–H2_Å": 1.11, "bonded": "C to 2 Rh; N to 1 Rh"}, "top": {"eV_against_the_top_on_the_structures_mesh": 0.0, "parting_C1–H2_Å": 1.53, "bonded": "C to 3 Rh; H to 1 Rh; N to 1 Rh"}, "after": {"eV_against_the_top_on_the_structures_mesh": -0.63, "parting_C1–H2_Å": 3.36, "bonded": "C to 3 Rh; H to 3 Rh; N to 1 Rh"}}, "at_the_top": {"bonds_to_the_slab_Å": {"C1–Rh(s)": [1.98, 1.98, 2.08], "H2–Rh(s)": [1.64], "N12–Rh(s)": [2.2]}, "own_bonds_Å": {"C1–C3": 1.54, "C3–C4": 1.53, "C3–C8": 1.53, "C3–N12": 1.53}, "bader_charge_e": -0.11, "bader_charges_e": {"C1": -0.32, "C3": 0.31, "C4": 0.01, "C8": 0.01, "N12": -0.93}, "work_function_eV": {"clean": 5.43, "with_it": 4.15}, "d_band_centre_of_the_bonded_atoms_when_clean_eV": -1.77, "largest_move_of_a_slab_atom_Å": 0.2, "wavenumbers_cm-1": "709i 68 94 138 233 236 243 264 326 373 396 408 527 547 578 600 753 864 914 952 981 996 1039 1132 1177 1250 1343 1364 1418 1427 1436 1446 1554 1852 2925 2928 2997 2999 3012 3016 3335 3416", "structure_Å": "C1 0.00 0.00 1.28; H2 1.25 -0.72 1.80; C3 -0.66 0.38 2.62; C4 -1.02 -0.87 3.44; H5 -0.11 -1.45 3.64; H6 -1.47 -0.58 4.40; H7 -1.71 -1.51 2.88; C8 0.24 1.33 3.43; H9 -0.24 1.57 4.40; H10 0.43 2.25 2.87; H11 1.20 0.85 3.63; N12 -1.95 1.12 2.25; H13 -1.94 2.06 2.65; H14 -2.76 0.62 2.64; Rh(s) -1.19 -0.95 0.01; Rh(s) 0.23 1.50 0.01; Rh(s) 1.53 -0.89 0.19; Rh(s) -2.47 1.42 0.14"}}, "run_times": ["a search for a fragment's poses with the learned potential PET-MAD (78 atoms): 739 s on 16 vCPUs (AMD EPYC).", "a search for a step's saddles with the learned potential PET-MAD (78 atoms): 1,620 s on 16 vCPUs (AMD EPYC).", "rev-vdW-DF2 search for a saddle and its ends in our DFT code, with the learned potential PET-MAD choosing the steps (78 atoms): 801 s on 16 vCPUs (AMD EPYC).", "rev-vdW-DF2 relaxation of a slab in our DFT code (64 atoms): 27 s on 16 vCPUs (AMD EPYC).", "rev-vdW-DF2 single point on a slab in our DFT code, with a search for lower electronic states, 3 runs (64 to 78 atoms): 18 to 524 s each on 16 vCPUs (AMD EPYC).", "r²SCAN+rVV10 single point on a slab in our DFT code, with a search for lower electronic states, 2 runs (64 to 78 atoms): 101 to 230 s each on 16 vCPUs (AMD EPYC).", "optB88-vdW single point on a slab in our DFT code, with a search for lower electronic states, 2 runs (64 to 78 atoms): 40 to 93 s each on 16 vCPUs (AMD EPYC).", "RPBE single point on a slab in our DFT code, with a search for lower electronic states, 2 runs (64 to 78 atoms): 29 to 65 s each on 16 vCPUs (AMD EPYC).", "searches for saddles and their ends with a learned potential, and not DFT (78 atoms): 6 s on one shared H100.", "rev-vdW-DF2 force constants of an adsorbate by finite differences in our DFT code, 3 runs (78 atoms): 480 to 636 s each on 16 vCPUs (AMD EPYC)."]}